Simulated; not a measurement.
{"formula": "ZrO2", "space_group": "Pca2_1", "property": "a dopant's or impurity's charge states, levels and formation energy", "of": {"defect": "Ni on Zr's site"}, "series": ["Guests on Zr's site in ZrO2 (Pca2_1)", "Ni on Zr's site in different crystals"], "results": {"r²SCAN": {"method": {"name": "r²SCAN supercell at one k-point, searched from several starting structures in PBEsol, corrected for its size, and set against HSE06's band edges, with the energies of the states that are stable or nearly so from a larger supercell of 192 atoms", "program": "VASP 6.6.1 for the supercells and the alignment of the band edges, and our DFT code for the host's permittivities, gap in HSE06 and competing phases, with our own scripts for the search, the relaxations and the size correction", "known_error": "As it's run here, against 45 measured levels of 3d metals on a site (19 in Si or Ge), this method was 0.21 eV off on average, or 17% of the gap (101% at worst), and mostly too high, where guessing mid-gap is 24% off. Any that it didn't find in the gap (8) count as at its edge. That missed our pass mark, since it often mistook the change from one guest to another. As it's run here, 30 levels of 3d metals were 0.19 eV from measured ones on average, or 22% of their mean depth, and mostly too high. Any that it didn't find in the gap (1) count as at its edge. The tests of the method as it's run here weren't blind: the calculation, and our rules for which values count, were refined after results on those cases had been seen, though nothing was fitted to them. With earlier builds and no larger supercell, a blind test passed our mark on 28 levels of Ti to Cu, nearly all in tetrahedral semiconductors, whose depths were 0.18 eV from measured ones on average (21% of the mean depth), though both in gaps of over 3.5 eV were 0.8 eV too high. Formation energies were checked only for 8 interstitial 3d metals in Si, and were 0.43 eV (16%) from measured ones on average, and mostly too low.", "formation_energies": "They are VASP's, all lowered by 0.11 eV, which is our DFT code's difference from it on single points at a charge of −2, each with its own elements. That is because VASP's PAW files here are lighter."}, "values": {"host_band_gap_in_HSE06_eV": 5.5, "stable_charges": [2, 1, 0, -1, -2, -4], "further_charges_may_be_stable": true, "transition_levels": [{"charges": "+2/+1", "above_valence_band_eV": 1.07, "below_conduction_band_eV": 4.43}, {"charges": "+1/0", "above_valence_band_eV": 1.07, "below_conduction_band_eV": 4.43}, {"charges": "0/-1", "above_valence_band_eV": 1.44, "below_conduction_band_eV": 4.06}, {"charges": "-1/-2", "above_valence_band_eV": 1.86, "below_conduction_band_eV": 3.64}, {"charges": "-2/-4", "above_valence_band_eV": 4.87, "below_conduction_band_eV": 0.63}], "formation_energy_with_fermi_level_at_valence_band_top_eV": {"+2": 0.68, "+1": 1.75, "0": 2.82, "-1": 4.26, "-2": 6.11, "-3": 10.99, "-4": 15.85}, "formation_energy_with_fermi_level_in_mid_gap_eV": 0.62, "growth_for_these_energies": {"favours_the_defect": "most", "chemical_potentials_from_elements_at_0_K_eV": {"Ni": -1.31, "Zr": -8.99}, "in_equilibrium_with": ["O₂ gas at 1000 K and 1 bar", "solid NiO from the Materials Project"]}, "unpaired_electrons": {"+2": 0, "+1": 1, "0": 0, "-1": 1, "-2": 2, "-4": 0}, "capture_of_a_carrier": {"charge_before": -1, "captures": "electron", "zero_phonon_line_eV": 3.64, "relaxation_energy_eV": 1.04, "mean_phonon_energy_meV": 66, "huang_rhys_factor": 15.9, "classical_barrier_to_nonradiative_capture_eV": 1.62, "emission_peak_if_radiative_eV": 2.6, "emission_width_at_300_K_eV": 0.67}}, "bader_charges": {"method": "Bader's partition of r²SCAN's density in our DFT code, on VASP's structures and spins, in units of e. They are usually much smaller than formal charges.", "by_the_cell's_charge": {"+2": {"guest": 1.53, "atom_that_it_replaces": 2.69, "nearest_neighbours": [{"element": "O", "count": 6, "mean_charge": -0.97, "in_the_perfect_crystal": -1.35}]}, "+1": {"guest": 1.57, "atom_that_it_replaces": 2.69, "nearest_neighbours": [{"element": "O", "count": 6, "mean_charge": -1.09, "in_the_perfect_crystal": -1.35}]}, "0": {"guest": 1.55, "atom_that_it_replaces": 2.69, "nearest_neighbours": [{"element": "O", "count": 6, "mean_charge": -1.18, "in_the_perfect_crystal": -1.35}]}, "−1": {"guest": 1.46, "atom_that_it_replaces": 2.69, "nearest_neighbours": [{"element": "O", "count": 5, "mean_charge": -1.24, "in_the_perfect_crystal": -1.35}]}, "−2": {"guest": 1.33, "atom_that_it_replaces": 2.69, "nearest_neighbours": [{"element": "O", "count": 5, "mean_charge": -1.31, "in_the_perfect_crystal": -1.35}]}, "−4": {"guest": 0.39, "atom_that_it_replaces": 2.69, "nearest_neighbours": [{"element": "O", "count": 3, "mean_charge": -1.27, "in_the_perfect_crystal": -1.34}]}}}, "second_code": {"method": "Our DFT code repeated the stable states in r²SCAN as single points on VASP's structures and spins, with its own PAW files and its own energies of the elements. It then searched each for a lower electronic state, with the spin free and the atoms held. The structures, the band edges, any change in a larger supercell and any hydrogen-like estimate are taken from the first calculation, so those aren't checked.", "levels_above_valence_band": {"(+2/+1)": {"VASP_eV": 1.07, "dft_eV": 1.09, "difference_as_percent_of_the_gap": 0.5}, "(+1/0)": {"VASP_eV": 1.07, "dft_eV": 1.09, "difference_as_percent_of_the_gap": 0.5}, "(0/−1)": {"VASP_eV": 1.44, "dft_eV": 1.46, "difference_as_percent_of_the_gap": 0.3}, "(−1/−2)": {"VASP_eV": 1.86, "dft_eV": 1.86, "difference_as_percent_of_the_gap": 0.1}, "(−2/−4)": {"VASP_eV": 4.87, "dft_eV": 4.89, "difference_as_percent_of_the_gap": 0.5}}, "formation_energy_from_the_elements_in_mid_gap": {"VASP_eV": 8.41, "dft_eV": 8.3, "difference_as_percent": -1.3}, "search_by_charge": {"+2": "It found no state more than 0.05 eV lower.", "+1": "It found no state more than 0.05 eV lower.", "0": "It found no state more than 0.05 eV lower.", "−1": "It found no state more than 0.05 eV lower.", "−2": "It found no state more than 0.05 eV lower.", "−4": "It found no state more than 0.05 eV lower."}}, "g0w0": {"method": "Our DFT code ran G₀W₀ from r²SCAN, without spin–orbit coupling, on the host's own cell, with a k-mesh of 3×3×3, and on the defect's closed shells, with the supercell's 96 sites and one k-point. A closed shell's quasiparticle gives the level with the atoms held, and our own code corrects that for the cell's size, taking its charge as a point. VASP's energy of the relaxation that follows is added where an electron leaves, and subtracted where one arrives. A level that takes several electrons at once is the mean of its steps. These levels weren't converged in the cell's size or checked against measurements, and a d or f level can depend strongly on the functional from which G₀W₀ starts.", "host's_gap_eV": 5.74, "levels": {"(+2/+1)": {"r²SCAN's_level_as_percent_of_HSE06's_gap": 19, "G₀W₀'s_level_above_its_valence_band_eV": 1.06, "as_percent_of_its_gap": 18, "steps": [{"from_charge": 2, "to_charge": 1, "G₀W₀'s_level_with_the_atoms_held_eV": 2.18, "r²SCAN's_relaxation_energy_eV": 1.1, "change_in_a_larger_supercell_eV": -0.02}]}, "(+1/0)": {"r²SCAN's_level_as_percent_of_HSE06's_gap": 19, "no_value_in_G₀W₀": "Some of the charge went to a band."}, "(0/−1)": {"r²SCAN's_level_as_percent_of_HSE06's_gap": 26, "G₀W₀'s_level_above_its_valence_band_eV": 1.49, "as_percent_of_its_gap": 26, "steps": [{"from_charge": 0, "to_charge": -1, "G₀W₀'s_level_with_the_atoms_held_eV": 2.52, "r²SCAN's_relaxation_energy_eV": 1.04, "change_in_a_larger_supercell_eV": 0.01}]}}}}, "HSE06": {"method": {"name": "HSE06 supercell at one k-point, with the atoms relaxed from where r²SCAN left them after a search in PBEsol, and also from where the other hybrid did, and corrected for its size, with r²SCAN's changes of energy in a larger supercell of 192 atoms", "program": "Our DFT code, after the semilocal runs in VASP 6.6.1, with our own scripts for the search, the relaxations and the size correction", "known_error": "As it's run here, against 45 measured levels of 3d metals on a site (19 in Si or Ge), this method was 0.18 eV off on average, or 16% of the gap (101% at worst), where guessing mid-gap is 24% off. Any that it didn't find in the gap (7) count as at its edge. That missed our pass mark, since it often mistook the change from one guest to another. As it's run here, 30 levels of 3d metals were 0.18 eV from measured ones on average, or 21% of their mean depth. Any that it didn't find in the gap (5) count as at its edge. The tests of the method as it's run here weren't blind: the calculation, and our rules for which values count, were refined after results on those cases had been seen, though nothing was fitted to them."}, "values": {"host_band_gap_eV": 5.53, "stable_charges": [2, -1, -2, -3, -4], "further_charges_may_be_stable": true, "transition_levels": [{"charges": "+2/-1", "above_valence_band_eV": 1.15, "below_conduction_band_eV": 4.38}, {"charges": "-1/-2", "above_valence_band_eV": 1.3, "below_conduction_band_eV": 4.23}, {"charges": "-2/-3", "above_valence_band_eV": 5.09, "below_conduction_band_eV": 0.44}, {"charges": "-3/-4", "above_valence_band_eV": 5.36, "below_conduction_band_eV": 0.16}]}}, "DD-RSH-CAM": {"method": {"name": "DD-RSH-CAM supercell at one k-point, with the atoms relaxed from where r²SCAN left them after a search in PBEsol, and corrected for its size, with r²SCAN's changes of energy in a larger supercell of 192 atoms", "program": "Our DFT code, after the semilocal runs in VASP 6.6.1, with our own scripts for the search, the relaxations and the size correction", "known_error": "As it's run here, against 42 measured levels of 3d metals on a site (19 in Si or Ge), this method was 0.23 eV off on average, or 19% of the gap (89% at worst), where guessing mid-gap is 24% off. Any that it didn't find in the gap (7) count as at its edge. That missed our pass mark, since it often mistook the change from one guest to another. It gave no value for 3 more. As it's run here, 27 levels of 3d metals were 0.44 eV from measured ones on average, or 51% of their mean depth. We count that as a miss. Any that it didn't find in the gap (7) count as at its edge. It gave no value for 3 more, which may be the harder ones. The tests of the method as it's run here weren't blind: the calculation, and our rules for which values count, were refined after results on those cases had been seen, though nothing was fitted to them."}, "values": {"stable_charges": null, "transition_levels": null}}}, "formation_energy_from_the_elements_in_mid_gap": {"about": "The guest comes from its element at 0 K, and any atom that it replaces returns to its own, so no compound limits their chemical potentials. The Fermi level is in the middle of HSE06's gap, and each method has its own lowest charge there. The elements have r²SCAN's structures and magnetic orders in each method, but for weak moments and moves worth under 0.05 eV, and any change that r²SCAN found in a larger supercell is added in each. Unless it's noted otherwise, the r²SCAN and rev-vdW-DF2 values are VASP's, shifted by our DFT code's difference from it on single points in r²SCAN. The HSE06 value comes from the same code and supercells as its levels, with no dispersion forces. The rev-vdW-DF2 value comes from single points in VASP on r²SCAN's structures and spins, at each charge within 0.5 eV of the lowest in r²SCAN. HSE06's and rev-vdW-DF2's formation energies haven't been checked against measurements. HSE06's value rests on elemental Ni and Zr, and a hybrid is poorly suited to a magnetic metal.", "r²SCAN": {"program": "VASP, shifted towards our DFT code", "charge": -2, "energy_eV": 8.3}, "HSE06": {"program": "our DFT code", "charge": -2, "energy_eV": 7.51, "by_charge_with_fermi_level_at_valence_band_top_eV": {"+2": 8.29, "−1": 11.74, "−2": 13.04, "−3": 18.13, "−4": 23.49}}, "rev-vdW-DF2": {"program": "VASP, shifted towards our DFT code", "charge": -2, "energy_eV": 8.57}, "agreement": {"on_the_sign": "they agree", "spread_eV": 1.06, "spread_as_percent_of_the_mean_size": 13}}, "explaining_quantities": {"about": "These are for the first supercell, and the charges that came out stable, except those whose energy is only an estimate. Each functional relaxes from the last one's structure, and stops once it's predicted to gain under 8 meV more (16 in r²SCAN, after its first step), so distances may be a few hundredths of an Å off its own minimum, or still the last one's. One k-point can split bonds that should be equal, by as much as 6% for a soft centre in a narrow gap, and so a splitting of that size doesn't show a real distortion. A guest's move off its site may be false too. Orbitals are Kohn–Sham ones at the supercell's one k-point, which misses the band edges, and count from that functional's own valence-band top with no correction for the cell's charge, so they aren't transition levels. The nearest atoms needn't all be bonded.", "host_band_edges_on_r²SCAN's_structure_with_the_mean_potentials_aligned": {"r²SCAN": {"valence_band_top_eV": 0.0, "conduction_band_bottom_eV": 4.39}, "HSE06": {"valence_band_top_eV": -0.73, "conduction_band_bottom_eV": 4.77}}, "host_static_permittivity_in_r²SCAN_principal_values": [21.9, 27.6, 28.1], "r²SCAN": {"moments_and_shares": "within VASP's atomic spheres", "nearest_atoms_of_the_replaced_atom_Å": {"O": [2.04, 2.13, 2.14, 2.16, 2.16, 2.26, 2.26]}, "by_charge": {"+2": {"nearest_atoms_Å": {"O": [1.82, 1.88, 1.88, 1.88, 1.94, 1.99, 2.94]}, "guest_off_its_site_Å": 0.55, "largest_move_of_a_host_atom_Å": 0.91, "the_cell's_moment_μB": 0, "highest_filled_orbital": {"eV": -0.05, "percent_on_the_guest": 0}, "lowest_empty_orbital": {"eV": 1.19, "percent_on_the_guest": 53}}, "+1": {"nearest_atoms_Å": {"O": [1.88, 1.89, 1.89, 1.91, 1.99, 1.99, 2.94]}, "guest_off_its_site_Å": 0.4, "largest_move_of_a_host_atom_Å": 0.44, "the_cell's_moment_μB": 1, "moment_on_the_guest_μB": 0.02, "highest_filled_orbital": {"eV": -0.06, "percent_on_the_guest": 0}, "lowest_empty_orbital": {"eV": 0.96, "percent_on_the_guest": 12}}, "0": {"no_atom_moved_in_this_functional": true, "nearest_atoms_Å": {"O": [1.88, 1.9, 1.93, 1.99, 2.02, 2.05, 2.97]}, "guest_off_its_site_Å": 0.37, "largest_move_of_a_host_atom_Å": 0.35, "the_cell's_moment_μB": 0, "highest_filled_orbital": {"eV": 0.04, "percent_on_the_guest": 7}, "lowest_empty_orbital": {"eV": 1.29, "percent_on_the_guest": 54}}, "-1": {"no_atom_moved_in_this_functional": true, "nearest_atoms_Å": {"O": [1.92, 1.94, 1.98, 1.99, 2.01, 2.63, 2.84]}, "guest_off_its_site_Å": 0.36, "largest_move_of_a_host_atom_Å": 0.25, "the_cell's_moment_μB": 1, "moment_on_the_guest_μB": 0.93, "highest_filled_orbital": {"eV": 0.3, "percent_on_the_guest": 36}, "lowest_empty_orbital": {"eV": 1.36, "percent_on_the_guest": 51}}, "-2": {"no_atom_moved_in_this_functional": true, "nearest_atoms_Å": {"O": [1.99, 2.04, 2.08, 2.12, 2.15, 2.58, 2.8]}, "guest_off_its_site_Å": 0.35, "largest_move_of_a_host_atom_Å": 0.22, "the_cell's_moment_μB": 2, "moment_on_the_guest_μB": 1.67, "highest_filled_orbital": {"eV": 0.74, "percent_on_the_guest": 78}, "lowest_empty_orbital": {"eV": 3.67, "percent_on_the_guest": 83}}, "-4": {"nearest_atoms_Å": {"O": [1.85, 1.88, 2.09, 2.79], "Zr": [2.54, 2.78, 2.9]}, "guest_off_its_site_Å": 1.29, "largest_move_of_a_host_atom_Å": 0.49, "the_cell's_moment_μB": 0, "highest_filled_orbital": {"eV": 2.74, "percent_on_the_guest": 77}, "lowest_empty_orbital": {"eV": 4.45, "percent_on_the_guest": 1}}}}, "HSE06": {"moments_and_shares": "Hirshfeld's and Voronoi's, in our DFT code", "nearest_atoms_of_the_replaced_atom_Å": {"O": [2.04, 2.13, 2.13, 2.15, 2.16, 2.26, 2.29]}, "by_charge": {"+2": {"nearest_atoms_Å": {"O": [1.85, 1.86, 1.86, 1.91, 1.97, 3.01]}, "guest_off_its_site_Å": 0.57, "largest_move_of_a_host_atom_Å": 0.96, "the_cell's_moment_μB": 0, "highest_filled_orbital": {"eV": -0.05, "percent_on_the_guest": 0}, "lowest_empty_orbital": {"eV": 2.57, "percent_on_the_guest": 48}}, "-1": {"nearest_atoms_Å": {"O": [1.92, 1.93, 1.97, 1.99, 2.01, 2.61, 2.87]}, "guest_off_its_site_Å": 0.36, "largest_move_of_a_host_atom_Å": 0.26, "the_cell's_moment_μB": 1, "moment_on_the_guest_μB": 1.02, "highest_filled_orbital": {"eV": 0.03, "percent_on_the_guest": 7}, "lowest_empty_orbital": {"eV": 2.47, "percent_on_the_guest": 45}}, "-2": {"nearest_atoms_Å": {"O": [2.02, 2.06, 2.11, 2.14, 2.18, 2.55, 2.8]}, "guest_off_its_site_Å": 0.31, "largest_move_of_a_host_atom_Å": 0.23, "the_cell's_moment_μB": 2, "moment_on_the_guest_μB": 1.75, "highest_filled_orbital": {"eV": 0.28, "percent_on_the_guest": 19}, "lowest_empty_orbital": {"eV": 5.51, "percent_on_the_guest": 44}}, "-3": {"nearest_atoms_Å": {"O": [1.91, 1.92, 2.02, 2.76, 2.76, 2.88], "Zr": [2.86]}, "guest_off_its_site_Å": 1.03, "largest_move_of_a_host_atom_Å": 0.45, "the_cell's_moment_μB": 1, "moment_on_the_guest_μB": 0.98, "highest_filled_orbital": {"eV": 2.45, "percent_on_the_guest": 80}, "lowest_empty_orbital": {"eV": 5.57, "percent_on_the_guest": 2}}, "-4": {"nearest_atoms_Å": {"O": [1.86, 1.89, 2.09, 2.8, 2.98], "Zr": [2.53, 2.79]}, "guest_off_its_site_Å": 1.27, "largest_move_of_a_host_atom_Å": 0.59, "the_cell's_moment_μB": 0, "moment_on_the_guest_μB": -0.4, "highest_filled_orbital": {"eV": 3.34, "percent_on_the_guest": 47}, "lowest_empty_orbital": {"eV": 5.6, "percent_on_the_guest": 1}}}}}, "structure": {"host": {"relaxed_in": "r²SCAN", "relaxed_by": "our DFT code", "cell": {"a": 5.286, "b": 5.072, "c": 5.097}, "sites": [["Zr", "4a", 0.0306, 0.2335, 0], ["O", "4a", 0.1342, 0.4323, 0.3583], ["O", "4a", 0.2294, 0.9637, 0.7512]], "starting_structure": "a calculated one from the Materials Project"}, "defect_in_r²SCAN": {"supercell_vectors_Å": [[10.572, 0.0, 0.0], [5.286, -10.144, 0.0], [5.286, 0.0, -10.195]], "the_16_nearest_atoms_from_the_guest_by_charge_Å": {"+2": [["O", 1.0, -1.19, 0.95], ["O", -0.4, 1.5, -1.06], ["O", 0.18, 1.06, 1.55], ["O", -1.5, -0.84, 0.76], ["O", 1.05, 1.28, -0.99], ["O", 0.63, -1.12, -1.52], ["O", -2.12, -0.98, -1.78], ["Zr", 2.06, 0.21, 2.24], ["Zr", -0.64, -2.2, 2.18], ["Zr", 2.33, -2.23, -0.39], ["O", -2.38, 1.87, 1.36], ["Zr", 1.96, 0.13, -2.98], ["O", -1.22, -3.21, -1.11], ["Zr", -0.71, -2.15, -2.88], ["Zr", -0.68, 2.89, 2.18], ["O", 2.84, 1.88, 1.4]], "+1": [["O", 0.99, -1.25, 0.99], ["O", -1.02, 1.33, -0.87], ["O", 0.22, 1.02, 1.58], ["O", 1.45, 0.95, -0.8], ["O", -1.53, -0.93, 0.87], ["O", 0.58, -1.23, -1.45], ["O", -2.11, -1.17, -1.68], ["Zr", 2.07, 0.06, 2.32], ["Zr", -0.62, -2.31, 2.24], ["Zr", 2.33, -2.38, -0.26], ["O", -2.4, 1.76, 1.6], ["Zr", 1.96, 0.01, -2.76], ["Zr", 2.34, 2.75, -0.21], ["Zr", -0.63, 2.76, 2.34], ["Zr", -0.68, -2.32, -2.77], ["O", 0.25, 1.03, -3.55]], "0": [["O", 0.26, 0.95, 1.61], ["O", 1.49, 0.87, -0.8], ["O", 0.99, -1.32, 0.99], ["O", -1.04, 1.46, -0.85], ["O", -1.51, -1.0, 0.9], ["O", 0.62, -1.32, -1.45], ["O", -2.08, -1.29, -1.67], ["Zr", 2.09, -0.04, 2.32], ["O", -2.37, 1.67, 1.65], ["Zr", -0.59, -2.4, 2.25], ["Zr", 1.99, -0.09, -2.74], ["Zr", 2.34, -2.45, -0.25], ["Zr", 2.37, 2.66, -0.21], ["Zr", -0.6, 2.67, 2.34], ["O", 0.28, 0.93, -3.53], ["Zr", -0.63, -2.42, -2.75]], "-1": [["O", -0.95, 1.43, -0.86], ["O", 1.54, 0.75, -0.9], ["O", 1.07, -1.41, 0.89], ["O", 0.42, 0.87, 1.74], ["O", -1.47, -1.05, 0.88], ["O", 1.05, -1.74, -1.67], ["O", -1.84, -1.34, -1.7], ["Zr", 2.19, -0.16, 2.25], ["O", -2.26, 1.58, 1.62], ["Zr", -0.46, -2.47, 2.17], ["Zr", -0.48, 2.58, 2.31], ["Zr", 2.12, -0.24, -2.81], ["Zr", 2.48, 2.51, -0.27], ["Zr", 2.48, -2.54, -0.34], ["O", 0.4, 0.79, -3.57], ["Zr", -2.75, 2.45, -0.25]], "-2": [["O", 0.43, 0.84, 1.75], ["O", -0.99, 1.51, -0.95], ["O", 1.63, 0.82, -0.99], ["O", -1.52, -1.13, 0.95], ["O", 1.13, -1.53, 0.99], ["O", 1.05, -1.7, -1.63], ["O", -1.82, -1.33, -1.66], ["Zr", 2.19, -0.19, 2.27], ["O", -2.23, 1.56, 1.62], ["Zr", -0.44, -2.49, 2.21], ["Zr", -0.46, 2.55, 2.31], ["Zr", 2.14, -0.21, -2.78], ["Zr", 2.5, 2.49, -0.28], ["Zr", 2.48, -2.53, -0.3], ["Zr", -2.72, 2.47, -0.26], ["O", 0.42, 0.82, -3.58]], "-4": [["O", -0.25, -0.13, 1.83], ["O", 1.08, 0.17, -1.53], ["O", -1.55, 0.73, -1.19], ["Zr", 1.92, 1.62, -0.36], ["Zr", 1.57, -1.03, 2.04], ["O", 0.62, -2.56, 0.9], ["Zr", -1.0, 1.7, 2.12], ["O", 0.6, 2.75, 0.88], ["O", 2.53, 0.72, 1.48], ["O", -2.17, -2.06, 0.84], ["O", 0.55, -2.54, -1.86], ["O", -2.8, 0.74, 1.43], ["O", 0.36, 2.77, -1.69], ["Zr", -0.94, 1.6, -2.91], ["Zr", 1.59, -1.05, -3.05], ["Zr", -3.23, 1.65, -0.47]]}}}, "notes": {"on all the methods": ["Charges from +2 to −4 were calculated, in a supercell of 96 atoms whose images lie 10.6 Å apart. There, at one mean-value k-point, away from Γ, VASP relaxed 164 defect structures with PBEsol, and then, with r²SCAN, the best at each charge that the defect held. A relaxation stops, often at its first step in the second functional, once it is predicted to gain under 4 meV more in the first or 8 meV in the second (16 after its first step), and that gain is counted. One that runs out of steps may have up to 50 meV left. The size correction (after Kumagai and Oba) uses a static permittivity of 22 to 28 by axis. Of the structures in PBEsol, 68 began from random distortions, at charges of +2, +1, 0, −1, −2, −3 and −4. Where PBEsol left other forms near the best there, the lowest few were relaxed in r²SCAN too. Last, 14 in PBEsol began from the best structure of a nearby charge. That stage found no clearly lower state that is counted. Since the first supercell's size can decide between close structures, one more of them, at a charge of −3, was relaxed in r²SCAN in a larger one too. No clearly lower state came of that.", "Every value leaves out spin–orbit coupling, which in r²SCAN hardly changes the host's gap.", "The host was relaxed with its symmetry kept. On a coarser k-mesh that both codes took, VASP's gap with the supercell's PAW files differs from our DFT code's in HSE06 by +0.004 eV (+0.1%), and in DD-RSH-CAM by +0.013 eV (+0.2%).", "DD-RSH-CAM's share of exact exchange comes from the electronic permittivity in r²SCAN, and wasn't made self-consistent. Fitted to the screening in the random-phase approximation on r²SCAN's bands, its inverse range is 1.49 Å⁻¹.", "The search can still miss a lower structure. In 91 settled defects of a random sample, twelve further random starting structures at each charge that they held lowered the least energy at some Fermi level by over 0.1 eV in 11, in r²SCAN's first supercell. The median of those falls was 0.4 eV (17% of the gap), and the largest 1.9 eV. Counting unstable charges too, 27 of 424 states fell by over 0.1 eV. This record's values include no such further random structures.", "To scale any error here, 0.1 eV is 1.8% of this crystal's gap in HSE06. The tests and other runs of ours that the methods' notes cite mostly used earlier builds of the programs."], "on r²SCAN": ["Aligned by the mean electrostatic potential, HSE06's valence-band top lies 0.73 eV below r²SCAN's, and its conduction-band bottom 0.38 eV above r²SCAN's, whose gap is 4.39 eV with the supercell's settings. Unless it is said below, a deep level stays put while those edges move, so its depth changes by that edge's shift.", "With r²SCAN, VASP also relaxed the states that are stable or nearly so in a larger supercell, of 192 atoms whose images lie 14.4 Å apart, and corrected them likewise. That changed their energies by +0.05 eV at +2, +0.02 eV at +1, +0.01 eV at 0, +0.02 eV at −1, +0.02 eV at −2, +0.05 eV at −3 and +0.09 eV at −4. The results include those changes, while the structures and the relaxation that follows a capture are the first cell's. Any other charge takes the change of the nearest one that was repeated. Counting from the valence-band top, the first cell alone gave (+2/0) at 1.09 eV; (0/−1) at 1.43 eV; (−1/−2) at 1.85 eV; (−2/−4) at 4.83 eV.", "The level (−2/−4) takes more than one electron at once, but there the charge −3 lies 0.01 eV higher, so near that a negative U isn't shown.", "At a charge of −2, with two unpaired electrons and 86% of the atoms' spin on one Ni, it has 5 O at 1.99 to 2.15 Å, where Zr had 7 O at 2.04 to 2.27 Å (of which 2 O are now 2.58 to 2.80 Å away), and lies 0.3 Å off the site. At a charge of −1, with one unpaired electron and 77% of the atoms' spin on one Ni, it has 5 O at 1.92 to 2.01 Å, where Zr had 7 O at 2.04 to 2.27 Å (of which 2 O are now 2.63 to 2.84 Å away), and lies 0.4 Å off the site. At a charge of 0, it has 6 O at 1.88 to 2.05 Å, where Zr had 7 O at 2.04 to 2.27 Å (of which 1 O is now 2.97 Å away), and lies 0.4 Å off the site. At a charge of −4, it has 3 O at 1.85 to 2.09 Å, where Zr had 7 O at 2.04 to 2.27 Å (of which 4 O are now 2.79 to 3.71 Å away), and lies 1.3 Å off the site. At a charge of +1, with one unpaired electron and 76% of the atoms' spin on one O, it has 6 O at 1.88 to 1.99 Å, where Zr had 7 O at 2.04 to 2.27 Å (of which 1 O is now 2.94 Å away), and lies 0.4 Å off the site.", "At a charge of −1 the defect can capture an electron from the conduction-band bottom, which frees 3.64 eV. The atoms then move, by 1.9 amu^½ Å in mass-weighted distance, and give 1.04 eV to phonons, so the emission peaks at 2.60 eV. Of that relaxation, 0.30 eV is the correction for the cell's size, mostly for the ions' polarisation beyond it. The motion and its forces are only those within the cell. By the forces that set off that motion, the phonons' mean energy is 66 meV, and so the Huang–Rhys factor is 16. That makes the band 0.62 eV wide at half its height in the cold, and 0.67 eV at 300 K. The two states' parabolas cross 1.6 eV up, which is the classical barrier to capture without light. Any error in HSE06's gap passes into these energies. Stiff modes rule the phonons' mean energy, so the Huang–Rhys factor is a lower bound. This isn't the light of a transition within Ni's own d or f shells, which wasn't calculated. The electron is taken from its band's edge, though by this method it first traps itself in this crystal, by perhaps 0.28 eV, which would lower the zero-phonon line by as much. In our tests of an earlier version of this method in GaN, emission peaks were 0.15 to 0.9 eV too low, or 4 to 26% of its gap.", "Where Ni has a partly filled d or f shell, its levels are less sure, since r²SCAN misplaces such a shell.", "O₂ is taken as no richer than at 1000 K and 1 bar, and all else is at 0 K. With the Fermi level less than 2.44 eV below the conduction-band bottom its energy is below zero, so it would form until it had pushed the Fermi level back.", "The size correction reaches 1.6 eV in the first supercell, so the energy at a charge of −4 is less sure. The charge +1 is stable by only 0.01 eV, which is within this method's error, so it may not be stable at all. Its structure at a charge of +2 isn't described here, and may differ by bonds that are broken or made. HSE06 often makes so wide a gap too narrow, by a few tenths of an eV or, in the widest, by over 2 eV, so levels may lie further from one edge or both than is given, and one just inside the true gap may be missed. The edges' error also passes into the formation energies of charged states, and of those with a shallow or localised carrier.", "At a charge of +2, some of the holes are in a bond between the host's own O atoms. In r²SCAN the lowest such bond that we found in the perfect crystal, calculated likewise, has its own level (+2/0) 0.56 eV above the valence-band top. To move two of the defect's holes into one far away would cost 1.02 eV at +2.", "The chemical potentials rest on energies at 0 K in r²SCAN, by our DFT code, of the elements, the host and any competing phases, each relaxed within its symmetry and searched for lower magnetic states in small cells. Those phases were picked from lists of known and predicted crystals by earlier calculations and learned potentials' estimates, so one may have been missed. Unmeasured cells that seem to be only the host with a little of the guest weren't counted.", "Only the nearest neighbours are listed, so longer bonds may be left out."], "on HSE06": ["Our DFT code then relaxed the perfect cell and 14 of the defect's structures in HSE06, on the same lattice. The perfect cell's atoms moved by up to 0.02 Å, which gained 0.05 eV, and the defect's structures were given the same moves beforehand. The valence-band top and the gap of 5.53 eV are HSE06's by our DFT code for the crystal's own cell, whose atoms were relaxed likewise, but on a k-mesh and with its symmetry kept. That widened the gap by 0.03 eV.", "At each structure's end our DFT code searched for a lower electronic state, with the net spin free. The atoms were held in that search, so it can miss a state that is lower only once they have moved. For the states that count it found none more than 0.03 eV lower.", "At a charge of +2 the defect was also relaxed from the structure and spin that it has in DD-RSH-CAM, which gave no clearly lower state that it holds tightly. At a charge of 0 the defect was also relaxed from the structure and spin that it has in DD-RSH-CAM, which gave no clearly lower state that it holds tightly. At a charge of −1 the defect was also relaxed from the structure and spin that it has in DD-RSH-CAM, which gave no clearly lower state that it holds tightly. At a charge of −4 the defect was also relaxed from the structure and spin that it has in DD-RSH-CAM, which gave the state that counts, whose gain on relaxing is from there. At a charge of −3 the defect was also relaxed from the structure and spin that it has in DD-RSH-CAM, which gave no clearly lower state that it holds tightly.", "With r²SCAN, VASP also relaxed the states that are stable or nearly so in a larger supercell, of 192 atoms whose images lie 14.4 Å apart, and corrected them likewise. That changed their energies by +0.05 eV at +2, +0.02 eV at +1, +0.01 eV at 0, +0.02 eV at −1, +0.02 eV at −2, +0.05 eV at −3 and +0.09 eV at −4. HSE06 wasn't run in that cell, and its energies at those charges are given the same changes. Any other charge takes the change of the nearest one that was repeated.", "As the Fermi level rises through the gap, the defect's charge goes from +2 to −1, then −2, then −3, then −4. (+2/−1) lies 1.15 eV above the valence-band top and 4.38 eV below the conduction-band bottom. It takes more than one electron at once (negative U), and there the charge +1 lies 0.30 eV higher and 0 lies 0.07 eV higher. (−1/−2) lies 1.30 eV above the valence-band top and 4.23 eV below the conduction-band bottom. (−2/−3) lies 5.09 eV above the valence-band top and 0.44 eV below the conduction-band bottom. (−3/−4) lies 5.36 eV above the valence-band top and 0.16 eV below the conduction-band bottom.", "Counting from the valence-band top, the study from r²SCAN's energies, in HSE06's gap of 5.50 eV on r²SCAN's structure, has (+2/+1) at 1.07 eV; (+1/0) at 1.07 eV; (0/−1) at 1.44 eV; (−1/−2) at 1.86 eV; (−2/−4) at 4.87 eV.", "At a charge of −2, with two unpaired electrons and 88% of the atoms' spin on one Ni, it has 5 O at 2.02 to 2.18 Å, where Zr had 7 O at 2.04 to 2.29 Å (of which 2 O are now 2.55 to 2.80 Å away), and lies 0.3 Å off the site. At a charge of −1, with one unpaired electron and 77% of the atoms' spin on one Ni, it has 5 O at 1.92 to 2.01 Å, where Zr had 7 O at 2.04 to 2.29 Å (of which 2 O are now 2.61 to 2.87 Å away), and lies 0.4 Å off the site. At a charge of −3, with one unpaired electron and 89% of the atoms' spin on one Ni, it has 3 O at 1.91 to 2.02 Å, where Zr had 7 O at 2.04 to 2.29 Å (of which 4 O are now 2.76 to 3.37 Å away), and lies 1.0 Å off the site. At a charge of −4, it has 3 O at 1.86 to 2.09 Å, where Zr had 7 O at 2.04 to 2.29 Å (of which 4 O are now 2.80 to 3.74 Å away), and lies 1.3 Å off the site. At a charge of +2, it has 6 O at 1.80 to 1.97 Å, where Zr had 7 O at 2.04 to 2.29 Å (of which 1 O is now 3.01 Å away), and lies 0.6 Å off the site, and one O atom has moved 1.0 Å towards the defect's site, and two O have formed a bond of 1.42 Å.", "The defect's own relaxation in HSE06 gained 0.08 eV at +2, 0.06 eV at +1, 0.10 eV at 0, 0.01 eV at −1, 0.03 eV at −2, 0.05 eV at −3 and 0.18 eV at −4.", "The following capture's numbers are only for information, and aren't settled, since one of its two states isn't counted as stable. At a charge of +2 the defect can capture an electron from the conduction-band bottom, which frees 4.08 eV. The atoms then move, by 4.5 amu^½ Å in mass-weighted distance, and give 0.49 eV to phonons, so the emission peaks at 3.59 eV. Of that relaxation, 0.28 eV is the correction for the cell's size, mostly for the ions' polarisation beyond it. The motion and its forces are only those within the cell. Any error in HSE06's gap passes into these energies. So this capture's relaxation probably includes a step from one well to another, which one pair of parabolas doesn't describe, and no phonon energy, Huang–Rhys factor, barrier or width is given. This capture is at the level (+2/+1), 1.45 eV above the valence-band top and 4.08 eV below the conduction-band bottom. That isn't among the levels above, since the state at a charge of +1 misses being stable by 0.30 eV where it comes nearest. In that state, with one unpaired electron and 80% of the atoms' spin on one O, it has 6 O at 1.84 to 1.96 Å, where Zr had 7 O at 2.04 to 2.29 Å (of which 1 O is now 3.00 Å away), and lies 0.4 Å off the site.", "Where Ni has a partly filled d or f shell, its levels are less sure, since its starting structures and spins come from semilocal functionals, and a hybrid too can misplace such a shell. That near the conduction-band bottom, and at so high a charge, (−3/−4) may not lie in the gap at all, given the error of the correction for the cell's size.", "HSE06 often makes so wide a gap too narrow, by a few tenths of an eV or, in the widest, by over 2 eV, so levels may lie further from one edge or both than is given, and one just inside the true gap may be missed.", "At a charge of +2, some of the holes are in a bond between the host's own O atoms. In HSE06 the lowest such bond that we found in the perfect crystal, calculated likewise, has its own level (+2/0) 0.73 eV above the valence-band top. To move two of the defect's holes into one far away would cost 0.92 eV at +2.", "Only the nearest neighbours are listed, so longer bonds may be left out."], "on DD-RSH-CAM": ["Our DFT code then relaxed the perfect cell and nine of the defect's structures in DD-RSH-CAM, on the same lattice. The perfect cell's atoms moved by up to 0.06 Å, which gained 0.20 eV, and the defect's structures were given the same moves beforehand. The valence-band top and the gap of 6.48 eV are DD-RSH-CAM's by our DFT code for the crystal's own cell, whose atoms were relaxed likewise, but on a k-mesh and with its symmetry kept. That widened the gap by 0.08 eV. DD-RSH-CAM's share of exact exchange falls from 100% at short range to 20% at long range, which is the inverse of the crystal's electronic permittivity, and is half way between at 0.3 Å. Where a band edge is made of d levels whose shell isn't full, DD-RSH-CAM's gap can be far too wide: by 1 to 3 eV in the monoxides from MnO to NiO (Liu et al., 2020, J. Phys.: Condens. Matter 32, 015502). In our tests it is 0.7 eV too wide in TiO₂, whose shell is empty, and in LiCoO₂, whose cobalt has no moment, it is 6.5 eV where HSE06 gives 4.2.", "At each structure's end our DFT code searched for a lower electronic state, with the net spin free. The atoms were held in that search, so it can miss a state that is lower only once they have moved. At a charge of +2 the state that counts is that search's, with opposed moments and no net spin, and lies 1.00 eV below the state with no net spin from which the search began, which is part of its gain on relaxing. At a charge of 0 the state that counts is that search's, with four unpaired electrons, and lies 2.17 eV below the state with no net spin from which the search began, which is part of its gain on relaxing. At a charge of −1 the state that counts is that search's, with three unpaired electrons, and lies 0.05 eV below the state with one unpaired electron from which the search began, which is part of its gain on relaxing. At a charge of −4 the state that counts is that search's, with opposed moments and no net spin, and lies 0.70 eV below the state with no net spin from which the search began, which is part of its gain on relaxing.", "With r²SCAN, VASP also relaxed the states that are stable or nearly so in a larger supercell, of 192 atoms whose images lie 14.4 Å apart, and corrected them likewise. That changed their energies by +0.05 eV at +2, +0.02 eV at +1, +0.01 eV at 0, +0.02 eV at −1, +0.02 eV at −2, +0.05 eV at −3 and +0.09 eV at −4. DD-RSH-CAM wasn't run in that cell, and its energies at those charges are given the same changes. Any other charge takes the change of the nearest one that was repeated.", "Its levels in DD-RSH-CAM aren't settled, since not every run finished soundly.", "Counting from the valence-band top, the study from r²SCAN's energies, in HSE06's gap of 5.5 eV, has (+2/+1) at 1.07 eV; (+1/0) at 1.07 eV; (0/−1) at 1.44 eV; (−1/−2) at 1.86 eV; (−2/−4) at 4.87 eV. That puts (+2/+1) 4.43 eV, (+1/0) 4.43 eV, (0/−1) 4.06 eV, (−1/−2) 3.64 eV and (−2/−4) 0.63 eV below HSE06's conduction-band bottom.", "These further numbers aren't settled. By DD-RSH-CAM's own states, at +2, 0, −1, −2, −3 and −4, (+2/0) lies 1.39 eV above the valence-band top, (0/−1) lies 1.56 eV above the valence-band top and (−1/−2) lies 2.00 eV above the valence-band top."]}, "run_times": ["HSE06 single point, with a search for lower states, in our DFT code (96 atoms): 15 s on one H200.", "HSE06 relaxation, with a search for lower states, in our DFT code (96 atoms): 14 s on one H200.", "HSE06 band edges of the host in our DFT code (12 atoms): 16 s on 16 vCPUs (AMD EPYC).", "HSE06 relaxation of the host's own cell in our DFT code (12 atoms): 37 s on 8 vCPUs (AMD EPYC).", "HSE06 band edges of the host in our DFT code (12 atoms): 73 s on 8 vCPUs (Intel Xeon).", "HSE06 relaxation, with a search for lower states, in our DFT code, 14 runs (96 atoms): 1,637 to 6,641 s each on 8 vCPUs (AMD EPYC, Intel Xeon).", "DD-RSH-CAM single point, with a search for lower states, in our DFT code (96 atoms): 26 s on one H200.", "DD-RSH-CAM relaxation, with a search for lower states, in our DFT code (96 atoms): 19 s on one H200.", "DD-RSH-CAM band edges of the host in our DFT code (12 atoms): 26 s on 16 vCPUs (AMD EPYC).", "DD-RSH-CAM relaxation of the host's own cell in our DFT code (12 atoms): 79 s on 8 vCPUs (AMD EPYC).", "DD-RSH-CAM band edges of the host in our DFT code (12 atoms): 36 s on 8 vCPUs (AMD EPYC).", "DD-RSH-CAM relaxation, with a search for lower states, in our DFT code, 7 runs (96 atoms): 4,653 to 31,035 s each on 8 vCPUs (AMD EPYC, Intel Xeon).", "DD-RSH-CAM relaxation, with a search for lower states, in our DFT code, which ended unfinished, 2 runs: 21,604 to 21,606 s each on 8 vCPUs (Intel Xeon).", "HSE06 single point, with a search for lower states, in our DFT code (96 atoms): 2,246 s on 8 vCPUs (Intel Xeon).", "HSE06 single point of a reference in our DFT code, 2 runs (1 to 2 atoms): 41 to 104 s each on 8 vCPUs (AMD EPYC).", "r²SCAN single point, with a search for lower states, in our DFT code, 7 runs (96 atoms): 100 to 245 s each on 8 vCPUs (AMD EPYC, Intel Xeon).", "r²SCAN single point of a reference in our DFT code, 2 runs (1 to 2 atoms): 5 to 8 s each on 8 vCPUs (AMD EPYC).", "G₀W₀ of the host in our DFT code (12 atoms): 18 s on 16 vCPUs (AMD EPYC).", "G₀W₀ of a doped supercell in our DFT code, 2 runs (96 atoms): 470 to 489 s each on 16 vCPUs (Intel Xeon)."]}